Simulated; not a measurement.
{"formula": "Li2CaSn", "space_group": "Fm-3m", "property": "optical response and colour of a metal", "method": {"name": "r²SCAN", "program": "dft", "known_error": "In our tests on 21 metals, its reflectance near 633 nm missed the measured one by 4 percentage points in the median, but by 19 to 28 in copper, TiN and AuAl₂, and in an earlier test by 38 in VN."}, "notes": ["The spectrum is that of independent particles, without local fields or spin–orbit coupling. The free electrons' damping isn't calculated, but taken as 0.1 eV. The transitions between bands are smeared by 0.1 eV, and their lifetimes, which would smooth peaks and dips, are left out.", "A reflectance is a flat surface's at normal incidence, and the colour is that of its mirror reflection in daylight. They and ε are means over polarisations. The film is free-standing and has that mean ε, and the sunlight is AM1.5G. The sphere is far smaller than the wavelength, and a value for a range is a mean over photon energy."], "caution": "Some of these results are doubtful; see the notes after them.", "values": {"unscreened_plasma_energy_of_free_electrons_eV": null, "lowest_plasmon_eV": null, "interband_onset_eV": null, "reflectance_percent": {"450 nm": 46, "550 nm": 44, "633 nm": 41, "650 nm": 41}, "permittivity_at_633_nm": {"ε1": 15, "ε2": 11}, "interband_ε2": {"0.5 eV": 7.4, "0.75 eV": 7.7, "1 eV": 8.0, "1.25 eV": 8.2, "1.5 eV": 8.7, "2 eV": 11, "3 eV": 18, "5 eV": 9.2}, "colour_CIELAB": {"L*": 72, "a*": -1, "b*": -3, "C*": 3}, "sunlight_absorbed_by_an_opaque_piece_percent": 58, "daylight_through_a_10_nm_film_percent": 27, "absorption_of_a_small_sphere_in_water_um2_per_um3": {"400 to 700 nm": 8.7, "700 to 1350 nm": 3.0}, "mean_interband_ε2_from_800_to_2500_nm": 8.0}, "structure": {"cell": {"a": 6.919}, "sites": [["Li", "8c", 0.25, 0.25, 0.25], ["Ca", "4a", 0, 0, 0], ["Sn", "4b", 0.5, 0.5, 0.5]], "relaxed_in": "r²SCAN", "starting_structure": "a calculated one from the Materials Project"}, "ground_state": {"method": "r²SCAN", "program": "dft", "energy_above_hull_meV_per_atom": 0, "magnetic_order": "none"}, "notes_on_the_results": {"notes": ["In this method it is a semimetal, whose few free carriers depend on how the Fermi level is smeared. Their plasma energy comes out about 0.7 eV, which is too rough to count as a value, and the plasmon gets none either.", "Up to 8 eV, the mean ε₂ of the transitions between bands has local peaks of 21 at 3.2 eV and 1.5 at 7.0 eV. It is already over 1 at 0.3 eV, the lowest energy that is looked at, so no onset is given.", "The absorption of a small sphere of it in water has no strong, clear peak between 0.5 and 5 eV, but rises to 57 μm² per μm³ by 5 eV. The sphere's plasmon needs ε₁ near −3.5 and a small ε₂.", "The remaining notes are on the crystal's structure and ground state.", "The ground state's bands, in r²SCAN, touch or overlap only slightly, and that functional can close a real gap."]}, "run_times": {"this_property": ["r²SCAN single point with independent-particle optics (4 atoms, 9×9×9 k-mesh, 45 bands, k·p interpolation between the k-points): 23 s on 4 vCPUs (AMD EPYC)."]}}